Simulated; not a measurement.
{"formula": "HfVW", "space_group": "Imma", "property": "optical response and colour of a metal", "method": {"name": "r²SCAN", "program": "dft", "known_error": "In our tests on 21 metals, its reflectance near 633 nm missed the measured one by 4 percentage points in the median, but by 19 to 28 in copper, TiN and AuAl₂, and in an earlier test by 38 in VN."}, "notes": ["The spectrum is that of independent particles, without local fields or spin–orbit coupling. The free electrons' damping isn't calculated, but taken as 0.1 eV. The transitions between bands are smeared by 0.1 eV, and their lifetimes, which would smooth peaks and dips, are left out.", "A reflectance is a flat surface's at normal incidence, and the colour is that of its mirror reflection in daylight. They and ε are means over polarisations. The film is free-standing and has that mean ε, and the sunlight is AM1.5G. The sphere is far smaller than the wavelength, and a value for a range is a mean over photon energy.", "The lowest plasmon is taken as the first energy at which ε₁ rises through zero with an ε₂ under 2, or under 5 if that zero is sharp. The strongest peak of energy loss can lie far higher. Over 8 eV ε₁ often grazes zero, so the plasmon can be many eV wide, and another zero could have counted. Its energy hasn't been tested against measurement."], "values": {"unscreened_plasma_energy_of_free_electrons_eV": 4.05, "least_unscreened_plasma_energy_over_polarisations_eV": 3.59, "polarisation_of_plasmon_and_onset": "along a", "lowest_plasmon_eV": 9.7, "interband_onset_eV": null, "reflectance_percent": {"450 nm": 61, "550 nm": 63, "633 nm": 59, "650 nm": 59}, "permittivity_at_633_nm": {"ε1": 7.1, "ε2": 34}, "interband_ε2": {"0.5 eV": 70, "0.75 eV": 54, "1 eV": 40, "1.25 eV": 35, "1.5 eV": 27, "2 eV": 34, "3 eV": 19, "5 eV": 10}, "colour_CIELAB": {"L*": 83, "a*": -3, "b*": 1, "C*": 3}, "sunlight_absorbed_by_an_opaque_piece_percent": 38, "daylight_through_a_10_nm_film_percent": 12, "width_of_hyperbolic_range_eV": 0.0, "absorption_of_a_small_sphere_in_water_um2_per_um3": {"400 to 700 nm": 9.9, "700 to 1350 nm": 4.1}, "mean_interband_ε2_from_800_to_2500_nm": 43}, "structure": {"cell": {"a": 5.261, "b": 5.273, "c": 7.393}, "sites": [["Hf", "4e", 0, 0.25, 0.6252], ["V", "4a", 0, 0, 0], ["W", "4c", 0.25, 0.25, 0.25]], "relaxed_in": "r²SCAN", "starting_structure": "a calculated one, made by putting other elements into a structure from the Materials Project or the Crystallography Open Database and relaxing it with the learned potential PET-OMat"}, "ground_state": {"method": "r²SCAN", "program": "dft", "energy_above_hull_meV_per_atom": 1, "magnetic_order": "none"}, "notes_on_the_results": {"notes": ["The free electrons' plasma energy is 4.05 eV (4.8 along a, 3.6 along b and 3.6 along c). The plasmon is given for light polarised along a, where the crystal conducts best. That polarisation's ε₁ first rises through zero at 1.48 eV, but with an ε₂ of 27 that is too damped to count as a plasmon. The lowest zero that is sharp, or has little loss, is the plasmon at 9.70 eV.", "Up to 8 eV, the mean ε₂ of the transitions between bands has a local peak of 36 at 2.2 eV. For light polarised along a, the ε₂ of the transitions between bands is already over 1 at 0.3 eV, the lowest energy that is looked at, so no onset is given. A clear window, in which it stays under 1 just above the plasmon, is looked for only where the plasmon lies under 5 eV.", "At 633 nm, depending on the polarisation, it reflects 58% along a, 60% along b and 59% along c, a contrast of 2 points.", "The absorption of a small sphere of it in water has no strong, clear peak between 0.5 and 5 eV, but rises to 51 μm² per μm³ by 5 eV. The sphere's plasmon needs ε₁ near −3.5 and a small ε₂.", "From 0.92 eV to 1.47 eV, ε₁ is negative for one polarisation and positive for another, and that is the widest of several such stretches. But to count as hyperbolic it has to be larger in size than ε₂ in both, and no such range is 0.05 eV wide. Within that stretch it comes nearest at 1.12 eV, where ε is −12 + 41i along a, 9.3 + 38i along b and 1.6 + 37i along c."]}, "run_times": {"this_property": ["r²SCAN single point with independent-particle optics (6 atoms, 576 k-points, 288-point k-mesh for the optics, 115 bands, k·p interpolation between the k-points): 60 s on 4 vCPUs (AMD EPYC)."]}}